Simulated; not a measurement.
{"formula": "Ba6PdAs", "space_group": "P-31c", "property": "magnetic moments under pressure", "method": {"name": "r²SCAN, from cells of slightly less and more volume with the shape and atoms relaxed, at 0 K", "program": "dft", "known_error": "In our tests of r²SCAN on three strongly magnetic metals, the net moment's fall with pressure was within 12% of the measured one in two of them, but three times too small in YFe₂, and in 29 crystals whose d ln m/d ln V was 1 or more, another meta-GGA found no magnetic order in half, and typically differed by a factor of two in the rest."}, "notes": ["The remaining notes are on the crystal's structure and ground state.", "r²SCAN can give a metal moments that are too large, or that the real one lacks, and can choose the wrong order."], "caution": "Some of these results are doubtful; see the notes after them.", "values": {"log_moment_slope_with_log_volume": null, "hydrostatic_bulk_modulus_GPa": 13.6}, "structure": {"cell": {"a": 7.941, "c": 15.468}, "sites": [["Ba", "12i", 0.0087, 0.3329, 0.1269], ["Pd", "2c", "1/3", "2/3", 0.25], ["As", "2b", 0, 0, 0]], "relaxed_in": "r²SCAN", "starting_structure": "a calculated one from the Alexandria database"}, "ground_state": {"method": "r²SCAN", "program": "dft", "energy_above_hull_meV_per_atom": 72, "magnetic_order": "ferromagnetic", "kind_of_order_is_decided_in_this_method": false}, "notes_on_the_results": {"notes": ["With 2% less and more volume (steps of 0.02 in ln V), and the shape and atoms relaxed, in the same magnetic order, the pressure changes by +0.28 and −0.26 GPa, which is a bulk modulus of 13.6 GPa. Each 1% of volume changes a by 0.37% and c by 0.25%.", "The integral of the spin density's size, which is 0.36 μB per atom, changes by −0.36% when squeezed and by −0.25% when stretched. Those make no single slope, as where the spin state changes. The squeezed side alone gives a d ln m/d ln V of 0.18 and the stretched side −0.13, and neither counts as a result.", "Its elastic constants didn't settle whether the structure is mechanically stable, and these results are for it with its symmetry kept.", "The remaining notes are on the crystal's structure and ground state.", "The magnetic order is undecided, since a rougher run with opposed spins, which are slight within the atomic spheres, ended near or below parallel spins and wasn't followed up."]}, "run_times": {"this_property": ["r²SCAN relaxation in a fixed cell, 5 runs (16 atoms, 150 k-points, spin-polarised): from 2.9 min (1 step) to 5.0 min (3 steps) on 16 vCPUs (Intel Xeon), summing to 18 min."]}}